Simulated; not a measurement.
{"formula": "K2Sr2TeO6", "space_group": "C2/m", "property": "refractive index and optical absorption", "method": {"name": "r²SCAN by independent particles, moved to HSE06's gap, without excitons, local fields, phonons or spin–orbit coupling", "program": "dft", "known_error": "In our tests on 54 crystals with direct gaps over 1.2 eV, it missed the refractive index measured below the gap by 3% on average, while Abbe numbers were about a quarter too high, and absorption near the edge was often only half the measured."}, "notes": ["If p, d or f levels of Te form a band edge, spin–orbit coupling mixes them, which can brighten a weak or forbidden transition, though not one that parity forbids, and can shrink the spread between polarisations.", "The onsets share the error of HSE06's gap. In our tests on 150 semiconductors to which it gave 1 to 4 eV, HSE06 missed the measured gap by 0.3 eV on average, and was up to about 1 eV too narrow in ionic ones.", "The remaining notes are on the crystal's structure and ground state.", "The gap in r²SCAN is typically 20 to 30% too narrow, by our tests."], "values": {"refractive_index_at_long_wavelengths": 1.68, "electronic_permittivity": 2.83, "refractive_index_at_589_nm": 1.71, "refractive_index_at_589_nm_by_polarisation": {"nearly perpendicular to the ab plane": 1.68, "at 8° from a": 1.72, "along b": 1.73}, "birefringence_at_long_wavelengths": 0.047, "birefringence_at_589_nm": 0.05, "abbe_number": 40, "onset_of_direct_absorption_at_1_per_μm_eV": 4.74, "onset_above_band_gap_eV": 0.74, "onset_of_direct_absorption_at_10_per_μm_eV": 5.26, "direct_absorption_at_589_nm_per_μm": 0, "efficiency_of_an_ideal_solar_cell_0.5_μm_thick_by_direct_absorption_percent": 0.0}, "structure": {"cell": {"a": 6.191, "b": 10.332, "c": 6.528, "beta": 106.25}, "sites": [["K", "4g", 0, 0.1625, 0], ["Sr", "4h", 0, 0.3378, 0.5], ["Te", "2c", 0, 0, 0.5], ["O", "4i", 0.2038, 0, 0.3191], ["O", "8j", 0.1842, 0.1369, 0.6732]], "relaxed_in": "r²SCAN", "starting_structure": "a calculated one from the Alexandria database"}, "ground_state": {"method": "r²SCAN", "program": "dft", "energy_above_hull_meV_per_atom": 43, "magnetic_order": "none"}, "notes_on_the_results": {"notes": ["Every transition is moved up by 1.05 eV, which makes the least direct gap 4.06 eV, as in HSE06. The band gap in HSE06 is 4.00 eV, and without phonons nothing is absorbed between the two.", "The transition across r²SCAN's least direct gap, at Γ, is forbidden or nearly so: its Kane energy 2|p|²/m is under 0.01 eV. The first transition at that point whose mean Kane energy is 1 eV or more lies 0.71 eV higher.", "Direct absorption that is under 1 per μm, but can still matter in a thick piece, begins at the least direct gap of 4.06 eV.", "Some polarisation reaches 1 per μm at 4.69 eV, and at 4.78 eV all of them do, a spread of 0.09 eV. The first polarisation lies at 49° from c and the last along b, 90° apart.", "Up to 11 eV, the mean ε₂, smoothed by 0.1 eV, has peaks of 1.2 at 6.1 eV and 6.0 at 9.7 eV."]}, "run_times": {"this_property": ["HSE06 single point with band energies (11 atoms, 48 k-points, bands at 3 k-points): 22 s on 16 vCPUs (Intel Xeon).", "r²SCAN single point with independent-particle optics (11 atoms, 100 k-points, 95 bands, k·p interpolation between the k-points): 72 s on 4 vCPUs (Intel Xeon).", "r²SCAN single point with independent-particle optics (11 atoms, 100 k-points, 1 k-point for the optics, 30 empty bands): 20 s on 4 vCPUs (Intel Xeon).", "Together these used 12 vCPU-minutes."]}}